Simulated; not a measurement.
{"material": "amorphous Ta₅₉Ge₂₁Hf₂₀ oxide", "family": "optical oxide films and glasses", "design": {"base": "Ta", "second": "Hf", "second_percent": 20, "third": "Ge", "third_percent": 21, "fourth": null, "fourth_percent": 0}, "nominal_atomic_percent": {"Ge": 6.37, "Hf": 6.07, "O": 69.65, "Ta": 17.91}, "method": "The learned potential PET-MAD-S 1.6 cooled 6 melts of about 100 atoms (starting temperature 4000 to 4300 K) at 88 to 96 K/ps, with its pressure corrected to DFT's, to 45% of their starting temperature, and then to 300 K in a few ps. r²SCAN+rVV10 then relaxed each glass's atoms and volume at 0 K. Springs kept the hot anions from pairing. So fast a quench leaves more disorder than a real glass has, and the composition may really crystallise or unmix. VASP then calculated the cells in r²SCAN+rVV10 at one k-point, without spin. A cell counts as relaxed if no force is over 0.15 eV/Å. A learned potential proposes how the ions follow a strain or a field, and directions in which it slides are pinned. That can leave one cell's modulus a fifth too high. The moduli are Voigt's averages, an upper bound. Neighbours are counted within 1.32 times the cation's usual distance to its three nearest anions, and their means are over the cations. The mean bond length averages each kind of bond's median. The formation energy is from the elements' crystals and molecules, whose runs had their own cutoff and k-meshes, with no correction. The electrons' responses are plain r²SCAN's. The spectrum is of independent electrons on a finer mesh, with the empty bands raised by HSE06's shift. Tauc's line is fitted where α is 30,000 to 200,000 per cm, and no gap is given where it ends well below the cells' lowest transitions. The index is at 633 nm, from ε∞ in a finite field, with that spectrum's dispersion.", "check_against_measurements": {"summary": "Against measurements on dense films and bulk glasses of oxides and oxynitrides, this method's mean error, and its root-mean-square error in a change, were: density 1% low and 5% (45 cases); Young's modulus 18% low and 21% (29 cases); index 1% high and 3% (34 cases); dielectric constant κ 3% low and 37% (76 cases); Tauc gap 13% low and 23% (31 cases, and 1 with no value). Over amorphous materials of all sorts, they were 1% high and 2% for 50 bond lengths, and 1% high and 13% for 53 coordination numbers. No formation energy or thermal conductivity was compared.", "properties": {"density": {"bar": "met", "least_change_taken_as_resolved": "12%"}, "Young's modulus": {"bar": "missed, with an error in a change of 21% (23% among films), against a bar of 11% and 64% for predicting no change", "least_change_taken_as_resolved": "26%"}, "refractive index": {"bar": "missed, with an error in a change of 4.1% among films, against a bar of 3.5% and 19% for predicting no change", "least_change_taken_as_resolved": "7%"}, "dielectric constant κ": {"bar": "missed, with an error in a change of 37% (45% among films), against a bar of 15% and 90% for predicting no change", "least_change_taken_as_resolved": "57%"}, "Tauc gap": {"bar": "missed, with an error in a change of 23%, against a bar of 9% and 39% for predicting no change", "least_change_taken_as_resolved": "26%"}, "mean bond length": {"bar": "missed, with an error in a change of 2.7% among films, against a bar of 2% and 22% for predicting no change", "least_change_taken_as_resolved": "4%"}, "mean coordination number": {"bar": "missed, with an error in a change of 13% (15% among films), against a bar of 10% and 69% for predicting no change", "least_change_taken_as_resolved": "17%"}}}, "density_g_per_cm3": {"mean": 7.01, "standard_error": 0.127, "cells": 6}, "youngs_modulus_gpa": {"mean": 85.043, "standard_error": 5.077, "cells": 6}, "refractive_index": {"mean": 1.981, "standard_error": 0.023, "cells": 4}, "static_dielectric_constant": {"mean": 13.75, "standard_error": 0.62, "cells": 4}, "tauc_gap_ev": {"mean": 4.903, "standard_error": 0.055, "cells": 4}, "mean_coordination": {"mean": 5.451, "standard_error": 0.087, "cells": 6}, "mean_bond_length_angstrom": {"mean": 1.954, "standard_error": 0.005, "cells": 6}, "formation_energy_ev_per_atom": {"mean": -2.884, "standard_error": 0.012, "cells": 6}, "reuss_lower_bound_on_youngs_modulus_gpa": 74.099, "neighbours": {"Ge": {"O": {"number": 4.158, "median_distance_angstrom": 1.759}}, "Hf": {"O": {"number": 6.222, "median_distance_angstrom": 2.093}}, "O": {"Ge": {"number": 0.378, "median_distance_angstrom": 1.759}, "Hf": {"number": 0.536, "median_distance_angstrom": 2.093}, "Ta": {"number": 1.459, "median_distance_angstrom": 1.954}}, "Ta": {"O": {"number": 5.648, "median_distance_angstrom": 1.954}}}, "spectrum": {"note": "Near and below the gap it includes the defect states that so fast a quench leaves.", "photon_energy_ev": [3.9, 4.4, 4.9, 5.4, 5.9, 6.4, 6.9, 7.4, 7.9], "epsilon_2": [0.0, 0.0, 0.036, 0.505, 1.923, 3.477, 4.437, 4.63, 4.454]}, "notes_on_the_results": {"remarks": ["HSE06's highest filled and lowest empty levels at Γ, which may be a defect's, lie 4.97, 4.77, 4.62, 4.94 eV apart in the cells. It puts the six levels on each side of the gap 1.09 eV further apart, on average, than r²SCAN does.", "Tauc's line is fitted to the cells' mean r²SCAN spectrum of independent electrons, raised by that much, where α is 30,000 to 200,000 cm⁻¹. α first reaches 10,000 cm⁻¹ at 5.05 eV and 100,000 cm⁻¹ at 5.60 eV.", "The cells' own indices are 1.958, 1.971, 2.047, 1.946, and those cells' mean density is 6.927 g/cm³."]}, "run_times": ["melt and quench on the learned potential PET-MAD-S 1.6 (with VASP's single points, to correct its pressure), 6 runs (99 to 102 atoms): 6,813 to 9,358 s each on 4 vCPUs (AMD EPYC).", "r²SCAN+rVV10 relaxation in VASP, 6 runs (99 to 102 atoms): 675 to 2,355 s each on 16 vCPUs (AMD EPYC, Intel Xeon).", "r²SCAN response to a field in VASP, 4 runs (99 to 102 atoms): 1,141 to 3,277 s each on 16 vCPUs (AMD EPYC, Intel Xeon).", "r²SCAN+rVV10 force constants in VASP, 4 runs (99 to 102 atoms): 903 to 1,805 s each on 16 vCPUs (AMD EPYC, Intel Xeon).", "r²SCAN+rVV10 elastic constants in VASP, 6 runs (99 to 102 atoms): 1,843 to 3,317 s each on 16 vCPUs (AMD EPYC).", "HSE06 levels in VASP, 4 runs (99 to 102 atoms): 242 to 320 s each on 16 vCPUs (AMD EPYC, Intel Xeon).", "r²SCAN optical spectrum in VASP, 4 runs (99 to 102 atoms): 569 to 1,512 s each on 16 vCPUs (AMD EPYC, Intel Xeon).", "r²SCAN response to a field in VASP (again, by damped steps, as the Born charges had missed their sum rule) (102 atoms): 4,341 s on 16 vCPUs (AMD EPYC)."]}